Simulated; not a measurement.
{"formula": "NbS3", "space_group": "P-1", "property": "point defect", "of": {"defect": "Cl on S's site", "site": ["S", "2i", 0.0352, 0.133, 0.837]}, "method": {"name": "HSE06 supercell at one k-point, with the atoms held where r²SCAN+rVV10 left them after a search in PBEsol, and corrected for its size", "program": "VASP 6.6.1, with our DFT code for the band gap and the permittivities, our DFT code for the search for higher spins, and pydefect 0.10.1 for the correction", "known_error": "Twenty donors' levels were 0.13 eV from measured ones on average, but the eight deeper than 0.1 eV were 0.3 off and the worst 1.2."}, "notes": ["Only the nearest neighbours are listed, so longer bonds may be left out."], "caution": "The crystal's structure or ground state is in some doubt; see the notes after the results.", "values": {"host_band_gap_eV": 1.09, "stable_charges": [1, -1], "transition_levels": [{"charges": "+1/-1", "above_valence_band_eV": null, "below_conduction_band_eV": null}]}, "structure": {"cell": {"a": 4.995, "b": 6.755, "c": 9.184, "alpha": 90.07, "beta": 97.19, "gamma": 90.02}, "sites": [["Nb", "2i", 0.2137, 0.0973, 0.3447], ["Nb", "2i", 0.2166, 0.6492, 0.3537], ["S", "2i", 0.0244, 0.6229, 0.8127], ["S", "2i", 0.0352, 0.133, 0.837], ["S", "2i", 0.26, 0.3661, 0.544], ["S", "2i", 0.2651, 0.8856, 0.5633], ["S", "2i", 0.3661, 0.8678, 0.1564], ["S", "2i", 0.3779, 0.3764, 0.1857]], "relaxed_in": "r²SCAN+rVV10", "starting_structure": "a calculated one from the Materials Project"}, "ground_state": {"method": "r²SCAN+rVV10", "program": "our DFT code", "energy_above_hull_meV_per_atom": 21, "magnetic_order": "none"}, "notes_on_the_results": {"notes": ["Charges from +1 to −1 were calculated, in a supercell of 64 atoms whose images lie 11.4 Å apart. There, at one mean-value k-point, away from Γ, VASP relaxed eleven defect structures with PBEsol, and then, with r²SCAN+rVV10, the best at each charge that the defect held. A relaxation stops, often at its first step in the second functional, once it is predicted to gain under 4 meV more in the first or 8 meV in the second, and that gain is counted. One that runs out of steps may have up to 50 meV left. The size correction (after Kumagai and Oba) uses a static permittivity of 6.5 to 13.2 by axis. Of three sites it is on the one that is lowest at a charge of +1, by 0.17 and 0.70 eV in PBEsol. Its other charges were started only there, and on another site its levels may differ. Of the six sites that S has, only three were calculated.", "VASP then ran HSE06 on two of the defect's structures and on the perfect cell, with the atoms held. Those are the states that were stable in r²SCAN or might become so, and the hybrid hasn't tested any other charge. The valence-band top is the perfect cell's highest level, moved by r²SCAN's step from its k-point to the true top, and the gap of 1.1 eV is HSE06's by our DFT code.", "As the Fermi level rises through the gap, the defect's charge goes from +1 to −1.", "At a charge of +1, it has 2 Nb at 2.58 to 2.61 Å and 2 S at 2.71 to 2.82 Å, where S had 1 S at 2.01 Å and 2 Nb at 2.50 Å, and lies 0.4 Å off the site. At a charge of −1, it has 2 Nb at 2.58 Å and 2 S at 2.76 Å, where S had 1 S at 2.01 Å and 2 Nb at 2.50 Å, and lies 0.3 Å off the site.", "Where a closed shell's last filled and first empty orbitals lay close in energy and were at least partly localised, our DFT code relaxed it in r²SCAN+rVV10 both without spin and as a triplet. For the charge of +1, where they lay 0.46 eV apart, the triplet lies 0.13 eV higher than the closed shell. So the spin at +1 is unsure in r²SCAN+rVV10. Our DFT code then ran HSE06 on both spins, each held at its own structure in r²SCAN+rVV10. In HSE06 the triplet at +1 is 0.12 eV higher than the closed shell. That is too near for HSE06 to settle the spin. No state with opposed spins and no net moment was sought.", "At one or more charges, the potentials at the distant atoms, on which the correction for the supercell's size is aligned, disagree among themselves. So that correction is unusually uncertain there, and the values that it's likeliest to spoil aren't given.", "The remaining notes are on the crystal's structure and ground state.", "The crystal lies 21 meV per atom above another structure of this formula, one from the Materials Project in space group P2_1/m.", "In r²SCAN+rVV10, a gap as narrow as this crystal's is often half the real one, or less."]}, "run_times": {"this_property": ["Our DFT code, r²SCAN single point, 2 runs (16 atoms): 10 s (36 k-points) and 17 s (128 k-points) on 4 vCPUs.", "Our DFT code, r²SCAN single point with band energies, 2 runs (16 atoms, 84 k-points): 8 s (bands at 76 k-points) and 23 s (bands at 230 k-points) on 16 vCPUs.", "Our DFT code, r²SCAN single point with band energies, 3 runs (16 atoms): from 12 s (84 k-points, bands at 30 k-points) to 19 s (84 k-points, bands at 15 k-points) on 4 vCPUs, summing to 49 s.", "Our DFT code, HSE06 single point with band energies (16 atoms, 64 k-points, bands at 5 k-points): 87 s on 32 vCPUs (AMD EPYC).", "Our DFT code, r²SCAN DFPT Γ-point phonons, permittivity and Born charges with their ground state (16 atoms, 128 k-points, further k-points of its own for the field's response): 3.3 min on 16 vCPUs (AMD EPYC).", "pydefect, finite-size charge corrections, 15 runs: 2 to 4 s each on 4 vCPUs, summing to 35 s.", "Our DFT code, r²SCAN+rVV10 relaxation of a supercell's atoms, to compare its spins, 2 runs (64 atoms, 1 k-point): 55 s (3 steps) and 3.5 min (spin-polarised, 5 steps) on 4 vCPUs (Intel Xeon).", "Our DFT code, HSE06 single point of a supercell, to compare its spins, 2 runs (64 atoms, 1 k-point): 98 s and 4.5 min (spin-polarised) on 4 vCPUs (Intel Xeon).", "Its runs, timed or not, include those on the perfect crystal, and the semilocal search for the defect's structures."]}}